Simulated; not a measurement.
{"formula": "InSb", "space_group": "F-43m", "property": "a dopant's or impurity's charge states, levels and formation energy", "of": {"defect": "Cl on Sb's site"}, "series": ["Guests on Sb's site in InSb (F-43m)", "Cl on Sb's site in different crystals"], "results": {"r²SCAN+rVV10": {"method": {"name": "r²SCAN+rVV10 supercell at one k-point, searched from several starting structures in PBEsol, corrected for its size, and set against HSE06's band edges, with the energies of the states that are stable or nearly so from a larger supercell of 128 atoms at four k-points", "program": "VASP 6.6.1 for the supercells and the alignment of the band edges, and our DFT code for the host's permittivities, gap in HSE06 and competing phases, with our own scripts for the search, the relaxations and the size correction", "known_error": "As it's run here, against 16 measured levels of s and p elements on a site (12 in Si or Ge), this method was 0.09 eV off on average, or 7% of the gap (34% at worst), where guessing mid-gap is 31% off. That passed our mark. It gave no value for 2 more. For impurities of all sorts it missed our pass mark in Ge, since it lacked over a fifth of the levels and it often mistook the change from one guest to another: 29 levels were 24% of the gap off on average, and mostly too high. The tests of the method as it's run here weren't blind: the calculation, and our rules for which values count, were refined after results on those cases had been seen, though nothing was fitted to them. Formation energies were checked only for 8 interstitial 3d metals in Si, and were 0.43 eV (16%) from measured ones on average, and mostly too low.", "formation_energies": "They are VASP's, all lowered by 0.06 eV, which is our DFT code's difference from it on single points at a charge of +2, each with its own elements. That is because VASP's PAW files here are lighter."}, "values": {"host_band_gap_in_HSE06_eV": 0.36, "stable_charges": [2, 1, 0], "transition_levels": [{"charges": "+2/+1", "rests_on": "a hydrogen-like model with r²SCAN's band mass", "above_valence_band_eV": 0.35, "below_conduction_band_eV": 0.01, "kind": "shallow donor"}, {"charges": "+1/0", "rests_on": "a hydrogen-like model with r²SCAN's band mass", "above_valence_band_eV": 0.36, "below_conduction_band_eV": 0.0, "kind": "shallow donor"}], "formation_energy_with_fermi_level_at_valence_band_top_eV": {"+2": 0.71, "+1": 1.06, "0": 1.42}, "formation_energy_with_fermi_level_in_mid_gap_eV": 1.07, "growth_for_these_energies": {"favours_the_defect": "most", "chemical_potentials_from_elements_at_0_K_eV": {"Cl": -2.02, "Sb": -0.41}, "in_equilibrium_with": ["elemental In", "solid In₇Cl₉ from the Materials Project"]}}, "bader_charges": {"method": "Bader's partition of r²SCAN+rVV10's density in our DFT code, on VASP's structures and spins, in units of e. They are usually much smaller than formal charges.", "by_the_cell's_charge": {"+2": {"guest": -0.7, "atom_that_it_replaces": -0.53, "nearest_neighbours": [{"element": "In", "count": 3, "mean_charge": 0.68, "in_the_perfect_crystal": 0.53}]}}}, "second_code": {"method": "Our DFT code repeated the stable states in r²SCAN+rVV10 as single points on VASP's structures and spins, with its own PAW files and its own energies of the elements. It then searched each for a lower electronic state, with the spin free and the atoms held. The structures, the band edges, any change in a larger supercell and any hydrogen-like estimate are taken from the first calculation, so those aren't checked.", "formation_energy_from_the_elements_in_mid_gap": {"VASP_eV": -0.47, "dft_eV": -0.54, "difference_as_percent": -13.3}, "search_by_charge": {"+2": "It found no state more than 0.05 eV lower."}}}, "HSE06": {"method": {"name": "HSE06 supercell at one k-point, with the atoms relaxed from where r²SCAN+rVV10 left them after a search in PBEsol, and corrected for its size, with r²SCAN+rVV10's changes of energy in a larger supercell of 128 atoms at four k-points", "program": "Our DFT code, after the semilocal runs in VASP 6.6.1, with our own scripts for the search, the relaxations and the size correction", "known_error": "As it's run here, against 18 measured levels of s and p elements on a site (13 in Si or Ge), this method was 0.08 eV off on average, or 9% of the gap (36% at worst), and mostly too high, where guessing mid-gap is 32% off. That passed our mark. For impurities of all sorts it missed our pass mark in Ge, since it lacked over a fifth of the levels and it often mistook the change from one guest to another: 30 levels were 24% of the gap off on average, and mostly too high. The tests of the method as it's run here weren't blind: the calculation, and our rules for which values count, were refined after results on those cases had been seen, though nothing was fitted to them."}, "values": {"host_band_gap_eV": 0.36, "stable_charges": [2, 1, 0], "transition_levels": [{"charges": "+2/+1", "rests_on": "a hydrogen-like model with r²SCAN's band mass", "above_valence_band_eV": 0.36, "below_conduction_band_eV": 0.0, "kind": "shallow donor"}, {"charges": "+1/0", "rests_on": "a hydrogen-like model with r²SCAN's band mass", "above_valence_band_eV": 0.36, "below_conduction_band_eV": 0.0, "kind": "shallow donor"}]}}, "DD-RSH-CAM": {"method": {"name": "DD-RSH-CAM supercell at one k-point, with the atoms relaxed from where r²SCAN+rVV10 left them after a search in PBEsol, and corrected for its size, with r²SCAN+rVV10's changes of energy in a larger supercell of 128 atoms at four k-points", "program": "Our DFT code, after the semilocal runs in VASP 6.6.1, with our own scripts for the search, the relaxations and the size correction", "known_error": "As it's run here, against 16 measured levels of s and p elements on a site (13 in Si or Ge), this method was 0.10 eV off on average, or 10% of the gap (42% at worst), and mostly too high, where guessing mid-gap is 31% off. That passed our mark. It gave no value for 2 more. For impurities of all sorts it missed our pass mark in Ge, since it lacked over a fifth of the levels and it often mistook the change from one guest to another: 30 levels were 23% of the gap off on average, and mostly too high. The tests of the method as it's run here weren't blind: the calculation, and our rules for which values count, were refined after results on those cases had been seen, though nothing was fitted to them."}, "values": {"host_band_gap_eV": 0.44, "stable_charges": null, "transition_levels": [{"charges": "+2/0", "above_valence_band_eV": null, "below_conduction_band_eV": null}]}}}, "agreement": "The functionals r²SCAN+rVV10 and HSE06 agree that this defect can turn positive (a donor level), and that it is stable at a charge of +2, +1 and 0. A level counts here however deep it is, and needn't dope the crystal. The defect has no settled list of charges in DD-RSH-CAM. Of the levels that can be compared, (+2/+1) differs most: r²SCAN+rVV10 and HSE06 make it shallow by the same hydrogen-like model, and differ by 3% of the gap. Levels that aren't settled in DD-RSH-CAM are left out of this comparison, and may differ more. These results aren't independent: the hybrids start from r²SCAN+rVV10's structures and spins, or from each other's, and try no other charge, and r²SCAN+rVV10 takes HSE06's band edges.", "formation_energy_from_the_elements_in_mid_gap": {"about": "The guest comes from its element at 0 K, and any atom that it replaces returns to its own, so no compound limits their chemical potentials. The Fermi level is in the middle of HSE06's gap, and each method has its own lowest charge there. The elements have r²SCAN's structures and magnetic orders in each method, but for weak moments and moves worth under 0.05 eV, and any change that r²SCAN found in a larger supercell is added in each. Unless it's noted otherwise, the r²SCAN and rev-vdW-DF2 values are VASP's, shifted by our DFT code's difference from it on single points in r²SCAN. The HSE06 value comes from the same code and supercells as its levels, with no dispersion forces. The rev-vdW-DF2 value comes from single points in VASP on r²SCAN's structures and spins, at each charge within 0.5 eV of the lowest in r²SCAN. HSE06's and rev-vdW-DF2's formation energies haven't been checked against measurements.", "r²SCAN+rVV10": {"program": "VASP, shifted towards our DFT code", "charge": 2, "energy_eV": -0.54}, "HSE06": {"program": "our DFT code", "charge": 2, "energy_eV": -0.25, "by_charge_with_fermi_level_at_valence_band_top_eV": {"+2": -0.61}}, "rev-vdW-DF2": {"program": "VASP, shifted towards our DFT code", "charge": 2, "energy_eV": -0.65}, "agreement": {"on_the_sign": "they agree", "spread_eV": 0.4, "spread_as_percent_of_the_mean_size": 83}}, "explaining_quantities": {"about": "These are for the first supercell, and the charges that came out stable, except those whose energy is only an estimate. Each functional relaxes from the last one's structure, and stops once it's predicted to gain under 8 meV more (16 in r²SCAN, after its first step), so distances may be a few hundredths of an Å off its own minimum, or still the last one's. One k-point can split bonds that should be equal, by as much as 6% for a soft centre in a narrow gap, and so a splitting of that size doesn't show a real distortion. A guest's move off its site may be false too. Orbitals are Kohn–Sham ones at the supercell's one k-point, which misses the band edges, and count from that functional's own valence-band top with no correction for the cell's charge, so they aren't transition levels. The nearest atoms needn't all be bonded.", "host_band_edges_on_r²SCAN+rVV10's_structure_with_the_mean_potentials_aligned": {"r²SCAN+rVV10": {"valence_band_top_eV": 0.0, "conduction_band_bottom_eV": 0.11}, "HSE06": {"valence_band_top_eV": -0.2, "conduction_band_bottom_eV": 0.16}}, "host_static_permittivity_in_HSE06_principal_values": [16.0, 16.0, 16.0], "r²SCAN+rVV10": {"moments_and_shares": "within VASP's atomic spheres", "nearest_atoms_of_the_replaced_atom_Å": {"In": [2.82, 2.82, 2.82, 2.82]}, "by_charge": {"+2": {"no_atom_moved_in_this_functional": true, "nearest_atoms_Å": {"In": [2.81, 2.89, 2.92, 3.68]}, "guest_off_its_site_Å": 0.38, "largest_move_of_a_host_atom_Å": 0.48, "the_cell's_moment_μB": 0, "highest_filled_orbital": {"eV": -0.24, "percent_on_the_guest": 1}, "lowest_empty_orbital": {"eV": 0.71, "percent_on_the_guest": 8}}}}, "HSE06": {"moments_and_shares": "Hirshfeld's and Voronoi's, in our DFT code", "nearest_atoms_of_the_replaced_atom_Å": {"In": [2.82, 2.82, 2.82, 2.82]}, "by_charge": {"+2": {"nearest_atoms_Å": {"In": [2.82, 2.9, 2.94, 3.7]}, "guest_off_its_site_Å": 0.37, "largest_move_of_a_host_atom_Å": 0.51, "the_cell's_moment_μB": 0, "highest_filled_orbital": {"eV": -0.3, "percent_on_the_guest": 0}, "lowest_empty_orbital": {"eV": 1.1, "percent_on_the_guest": 9}}}}, "DD-RSH-CAM": {"moments_and_shares": "Hirshfeld's and Voronoi's, in our DFT code", "nearest_atoms_of_the_replaced_atom_Å": {"In": [2.82, 2.82, 2.82, 2.82]}, "by_charge": {"+2": {"is_settled": false, "no_atom_moved_in_this_functional": true, "nearest_atoms_Å": {"In": [2.81, 2.89, 2.92, 3.68]}, "guest_off_its_site_Å": 0.38, "largest_move_of_a_host_atom_Å": 0.48, "the_cell's_moment_μB": 0, "highest_filled_orbital": {"eV": -0.28, "percent_on_the_guest": 0}, "lowest_empty_orbital": {"eV": 1.06, "percent_on_the_guest": 9}}, "0": {"is_settled": false, "nearest_atoms_Å": {"In": [2.65, 2.68, 3.24, 3.27]}, "guest_off_its_site_Å": 1.09, "largest_move_of_a_host_atom_Å": 0.8, "the_cell's_moment_μB": 0, "highest_filled_orbital": {"eV": -0.22, "percent_on_the_guest": 0}, "lowest_empty_orbital": {"eV": 1.46, "percent_on_the_guest": 2}}}}}, "structure": {"host": {"relaxed_in": "r²SCAN+rVV10", "relaxed_by": "our DFT code", "cell": {"a": 6.521}, "sites": [["In", "4a", 0, 0, 0], ["Sb", "4c", 0.25, 0.25, 0.25]], "starting_structure": "a measured one from the Crystallography Open Database"}, "defect_in_r²SCAN+rVV10": {"supercell_vectors_Å": [[9.781, 0.0, -9.781], [0.0, 9.781, -9.781], [9.781, 9.781, 0.0]], "the_16_nearest_atoms_from_the_guest_by_charge_Å": {"+2": [["In", -1.85, -1.48, -1.52], ["In", 1.57, -1.5, 1.91], ["In", 1.56, 1.93, -1.53], ["In", -2.08, 2.16, 2.13], ["Sb", -0.12, -3.04, -3.06], ["Sb", 3.09, -3.04, 0.15], ["Sb", 3.09, 0.17, -3.06], ["Sb", -3.42, -3.01, 0.25], ["Sb", -3.44, 0.29, -3.04], ["Sb", -0.22, -3.02, 3.47], ["Sb", -0.22, 3.5, -3.05], ["Sb", 3.08, 0.29, 3.48], ["Sb", 3.08, 3.5, 0.26], ["Sb", -3.48, 0.19, 3.52], ["Sb", -3.49, 3.54, 0.15], ["Sb", -0.12, 3.54, 3.53]]}}}, "notes": {"on all the methods": ["Charges from +2 to −2 were calculated, in a supercell of 54 atoms whose images lie 13.8 Å apart. There, at one mean-value k-point, away from Γ, VASP relaxed 68 defect structures with PBEsol, and then, with r²SCAN+rVV10, the best at each charge that the defect held. A relaxation stops, often at its first step in the second functional, once it is predicted to gain under 4 meV more in the first or 8 meV in the second (16 after its first step), and that gain is counted. One that runs out of steps may have up to 50 meV left. The size correction (after Kumagai and Oba) uses a static permittivity of 16.0, from our DFT code's perturbation theory with HSE06. That permittivity may not be converged. Of the structures in PBEsol, 28 began from random distortions, at charges of +2, +1 and 0. Where PBEsol left other forms near the best there, the lowest few were relaxed in r²SCAN+rVV10 too. Last, twelve in PBEsol began from the best structure of a nearby charge. That stage, with its finds carried to nearby charges, lowered the first supercell's own state by 0.19 eV at 0. Since the first supercell's size can decide between close structures, three more of them, at a charge of +2, were relaxed in r²SCAN+rVV10 in a larger one too. No clearly lower state came of that.", "Only the nearest neighbours are listed, so longer bonds may be left out.", "Every value leaves out spin–orbit coupling.", "The host was relaxed with its symmetry kept. On a coarser k-mesh that both codes took, VASP's gap with the supercell's PAW files differs from our DFT code's in HSE06 by +0.021 eV (+5.8%), and in DD-RSH-CAM by +0.098 eV (+22.5%). The conduction-band bottom is set by our DFT code's gap, so depths below it from VASP's cells would change by as much against VASP's own.", "DD-RSH-CAM's share of exact exchange comes from the electronic permittivity in HSE06, since r²SCAN nearly closes the gap, and wasn't made self-consistent. Fitted to the screening in the random-phase approximation on r²SCAN's bands, its inverse range is 1.12 Å⁻¹.", "Spin–orbit coupling closes the host's gap in r²SCAN, or nearly does, and may invert its bands, so that gap's change may understate how far the edges move.", "The search can still miss a lower structure. In 91 settled defects of a random sample, twelve further random starting structures at each charge that they held lowered the least energy at some Fermi level by over 0.1 eV in 11, in r²SCAN's first supercell. The median of those falls was 0.4 eV (17% of the gap), and the largest 1.9 eV. Counting unstable charges too, 27 of 424 states fell by over 0.1 eV. This record's values include no such further random structures.", "At a charge of 0, the stage with random starts replaced the search's earlier state, for a gain of under 0.5 eV. That earlier state didn't go on to any larger supercell or hybrid, where it could be the lower. ", "To scale any error here, 0.1 eV is 28% of this crystal's gap in HSE06. The tests and other runs of ours that the methods' notes cite mostly used earlier builds of the programs."], "on r²SCAN+rVV10": ["Aligned by the mean electrostatic potential, HSE06's valence-band top lies 0.20 eV below r²SCAN+rVV10's, and its conduction-band bottom 0.05 eV above r²SCAN+rVV10's, whose gap is 0.11 eV with the supercell's settings. Spin–orbit coupling is left out, and may narrow that gap by up to a few tenths of an eV. Unless it is said below, a deep level stays put while those edges move, so its depth changes by that edge's shift.", "With r²SCAN+rVV10, VASP also relaxed the states that are stable or nearly so in a larger supercell, of 128 atoms whose images lie 18.4 Å apart, and corrected them likewise. That changed their energies by −0.02 eV at +2, +0.13 eV at +1 and 0.00 eV at 0. In that cell they and the perfect crystal were last relaxed with four k-points in place of one, which by itself changed their energies by up to 0.05 eV. The results include those changes, while the structures are the first cell's. Any other charge takes the change of the nearest one that was repeated. Counting from the valence-band top, the first cell alone gave (+2/+1) shallow, under 0.01 eV from the conduction-band bottom by a hydrogen-like model; (+1/0) shallow, under 0.01 eV from the conduction-band bottom by a hydrogen-like model.", "The level (+2/+1) is shallow: no deeper state of its electron was found by a search that began in PBEsol, and a hydrogen-like model with a calculated band mass of 0.045 free-electron masses binds it by under 0.01 eV. The level (+1/0) is shallow: no deeper state of its electron was found by a search that began in PBEsol, and a hydrogen-like model with a calculated band mass of 0.045 free-electron masses binds it by under 0.01 eV.", "At a charge of +2, it has 3 In at 2.81 to 2.92 Å, where Sb had 4 In at 2.82 Å (of which 1 In is now 3.68 Å away), and lies 0.4 Å off the site.", "At a charge of 0 it or the atoms near it can rearrange, but the best such structure that was found misses being stable by 0.13 eV where it comes nearest: it has 3 In at 2.66 to 3.22 Å, where Sb had 4 In at 2.82 Å (of which 1 In is now 3.26 Å away), and lies 1.1 Å off the site, and 2 In atoms have moved 0.7 to 0.8 Å off their sites.", "With the Fermi level at the valence-band top, the formation energy is 2.50 eV at a charge of −1 and 2.99 eV at −2. By these runs those charges are never stable, and in a larger cell the defect may not keep them.", "Cl₂ is taken as no richer than at 1000 K and 1 bar, and all else is at 0 K.", "The chemical potentials rest on energies at 0 K in r²SCAN+rVV10, by our DFT code, of the elements, the host and any competing phases, each relaxed within its symmetry and searched for lower magnetic states in small cells. Those phases were picked from lists of known and predicted crystals by earlier calculations and learned potentials' estimates, so one may have been missed. Unmeasured cells that seem to be only the host with a little of the guest weren't counted.", "With so narrow a gap in r²SCAN the bands are far from parabolic, so the band mass is rough, and so is a shallow level's depth."], "on HSE06": ["Our DFT code then relaxed the perfect cell and five of the defect's structures in HSE06, on the same lattice but without dispersion forces. The perfect cell's atoms hardly moved. The valence-band top is the perfect cell's highest level, moved by HSE06's step from its k-point to the true top, and the gap of 0.4 eV is HSE06's by our DFT code. Spin–orbit coupling is left out, and may narrow that gap by up to a few tenths of an eV.", "At each structure's end our DFT code searched for a lower electronic state, with the net spin free. The atoms were held in that search, so it can miss a state that is lower only once they have moved. For the states that count it found none more than 0.03 eV lower.", "With r²SCAN+rVV10, VASP also relaxed the states that are stable or nearly so in a larger supercell, of 128 atoms whose images lie 18.4 Å apart, and corrected them likewise. That changed their energies by −0.02 eV at +2, +0.13 eV at +1 and 0.00 eV at 0. In that cell they and the perfect crystal were last relaxed with four k-points in place of one, which by itself changed their energies by up to 0.05 eV. HSE06 wasn't run in that cell, and its energies at those charges are given the same changes. Any other charge takes the change of the nearest one that was repeated.", "As the Fermi level rises through the gap, the defect's charge goes from +2 to +1, then 0. (+2/+1) is shallow: no deeper state of its electron was found, and a hydrogen-like model with a calculated band mass of 0.045 free-electron masses binds it by under 0.01 eV. (+1/0) is shallow: no deeper state of its electron was found, and a hydrogen-like model with a calculated band mass of 0.045 free-electron masses binds it by under 0.01 eV. No negative state was found to be stable in the gap (though the crossing (+2/−1) lies only 0.24 eV inside the conduction band).", "Counting from the valence-band top, the study from r²SCAN+rVV10's energies, in the same gap, has (+2/+1) shallow, under 0.01 eV from the conduction-band bottom by a hydrogen-like model; (+1/0) shallow, under 0.01 eV from the conduction-band bottom by a hydrogen-like model.", "At a charge of +2, it has 3 In at 2.82 to 2.94 Å, where Sb had 4 In at 2.82 Å (of which 1 In is now 3.70 Å away), and lies 0.4 Å off the site.", "At a charge of 0 it can rearrange, but the best such structure that was found misses being stable by 0.29 eV where it comes nearest: it has 2 In at 2.66 to 2.68 Å, where Sb had 4 In at 2.82 Å (of which 2 In are now 3.26 to 3.29 Å away), and lies 1.1 Å off the site, and 2 In atoms have moved 0.7 to 0.8 Å off their sites.", "The defect's own relaxation in HSE06 gained 0.01 eV at +2, 0.01 eV at +1, 0.01 eV at 0, 0.01 eV at −1 and 0.01 eV at −2.", "A shallow level's depth isn't the hybrid's own, since the model takes the mass and permittivity that the study in r²SCAN used.", "With so narrow a gap in r²SCAN the bands are far from parabolic, so the band mass is rough, and so is a shallow level's depth."], "on DD-RSH-CAM": ["Our DFT code then relaxed the perfect cell and five of the defect's structures in DD-RSH-CAM, on the same lattice but without dispersion forces. The perfect cell's atoms hardly moved. The valence-band top is the perfect cell's highest level, moved by DD-RSH-CAM's step from its k-point to the true top, and the gap of 0.4 eV is DD-RSH-CAM's by our DFT code. Spin–orbit coupling is left out, and may narrow that gap by up to a few tenths of an eV. DD-RSH-CAM's share of exact exchange falls from 100% at short range to 7% at long range, which is the inverse of the crystal's electronic permittivity, and is half way between at 0.4 Å.", "A carrier that is widely spread in r²SCAN isn't shown to be localised in the hybrid. Such an electron's level is less sure. The levels beside a charge of 0 aren't settled.", "At each structure's end our DFT code searched for a lower electronic state, with the net spin free. The atoms were held in that search, so it can miss a state that is lower only once they have moved. For the states that count it found none more than 0.03 eV lower.", "With r²SCAN+rVV10, VASP also relaxed the states that are stable or nearly so in a larger supercell, of 128 atoms whose images lie 18.4 Å apart, and corrected them likewise. That changed their energies by −0.02 eV at +2, +0.13 eV at +1 and 0.00 eV at 0. In that cell they and the perfect crystal were last relaxed with four k-points in place of one, which by itself changed their energies by up to 0.05 eV. DD-RSH-CAM wasn't run in that cell, and its energies at those charges are given the same changes. Any other charge takes the change of the nearest one that was repeated.", "As the Fermi level rises through the gap, the defect's charge seems to go from +2 to 0. (+2/0) isn't settled, and came out 0.42 eV above the valence-band top and 0.02 eV below the conduction-band bottom. It takes more than one electron at once, but there the charge +1 lies 0.01 eV higher by a hydrogen-like estimate, so near that a negative U isn't shown. No negative state was found to be stable in the gap (though the crossing (0/−1) lies only 0.35 eV inside the conduction band).", "Counting from the valence-band top, the study from r²SCAN+rVV10's energies, in HSE06's gap of 0.4 eV, has (+2/+1) shallow, under 0.01 eV from the conduction-band bottom by a hydrogen-like model; (+1/0) shallow, under 0.01 eV from the conduction-band bottom by a hydrogen-like model.", "At a charge of +2, it has 3 In at 2.81 to 2.92 Å, where Sb had 4 In at 2.82 Å (of which 1 In is now 3.68 Å away), and lies 0.4 Å off the site. At a charge of 0, it has 2 In at 2.65 to 2.68 Å, where Sb had 4 In at 2.82 Å (of which 2 In are now 3.24 to 3.27 Å away), and lies 1.1 Å off the site, and 2 In atoms have moved 0.7 to 0.8 Å towards the defect's site.", "At a charge of −2 it can rearrange, but the best such structure that was found misses being stable by 0.62 eV where it comes nearest: it has 2 In at 2.63 Å, where Sb had 4 In at 2.82 Å (of which 2 In are now 3.28 to 3.36 Å away), and lies 1.7 Å off the site, and 2 In atoms have moved 0.9 Å towards the defect's site.", "The defect's own relaxation in DD-RSH-CAM gained 0.00 eV at +2, 0.00 eV at +1, 0.01 eV at 0, 0.01 eV at −1 and 0.01 eV at −2."]}, "run_times": ["HSE06 single point, with a search for lower states, in our DFT code (54 atoms): 318 s on 8 vCPUs (AMD EPYC).", "HSE06 relaxation, with a search for lower states, in our DFT code, 6 runs (54 atoms): 231 to 3,653 s each on 8 vCPUs (AMD EPYC, Intel Xeon).", "HSE06 band edges of the host in our DFT code (2 atoms): 9 s on 16 vCPUs (Intel Xeon).", "DD-RSH-CAM single point, with a search for lower states, in our DFT code (54 atoms): 512 s on 8 vCPUs (AMD EPYC).", "DD-RSH-CAM relaxation, with a search for lower states, in our DFT code, 6 runs (54 atoms): 279 to 1,614 s each on 8 vCPUs (AMD EPYC, Intel Xeon).", "DD-RSH-CAM band edges of the host in our DFT code (2 atoms): 11 s on 16 vCPUs (Intel Xeon).", "HSE06 single point of a reference in our DFT code, 2 runs (2 atoms): 5 to 23 s each on 8 vCPUs (AMD EPYC).", "r²SCAN+rVV10 single point, with a search for lower states, in our DFT code, 2 runs (54 atoms): 46 to 47 s each on 8 vCPUs (AMD EPYC).", "r²SCAN+rVV10 single point of a reference in our DFT code, 2 runs (2 atoms): 5 s each on 8 vCPUs (Intel Xeon)."]}